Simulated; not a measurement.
{"formula": "Cu2Cr3TiS8", "space_group": "R-3m", "property": "electric field gradients and quadrupole couplings", "method": {"name": "r²SCAN", "program": "dft", "known_error": "In our tests on 74 crystals, none a known magnet or with a U, 83 quadrupole couplings lay typically 10% from the measured ones, but small ones can be far off, and in four salts with nearly degenerate d orbitals Fe's Mössbauer splittings were mostly 1.6 to 3 times too large."}, "notes": ["The gradients are those of the magnetic state, whose order, uneven filling of the orbitals or slight distortion can give a site a gradient or an asymmetry that the structure's symmetry forbids.", "The remaining notes are on the crystal's structure and ground state.", "Without a U, r²SCAN can turn an insulating sulfide or selenide with moments into a metal, as r²SCAN did GaV₄S₈ in our tests, though most such metals had no gap in HSE06 either.", "r²SCAN can give a metal moments that are too large, or that the real one lacks, and can choose the wrong order."], "caution": "Some of these results are doubtful; see the notes after them.", "structure": {"cell": {"a": 7.054, "c": 16.823}, "sites": [["Cu", "6c", 0, 0, 0.3755], ["Cr", "9d", 0.5, 0, 0.5], ["Ti", "3a", 0, 0, 0], ["S", "6c", 0, 0, 0.2418], ["S", "18h", 0.159, 0.841, 0.0864]], "relaxed_in": "r²SCAN", "starting_structure": "a calculated one, made by putting other elements into a structure from the Materials Project or the Crystallography Open Database and relaxing it with the learned potential PET-OMat"}, "values": {"sites": null}, "ground_state": {"method": "r²SCAN", "program": "dft", "energy_above_hull_meV_per_atom": 2, "magnetic_order": "ferromagnetic"}, "notes_on_the_results": {"notes": ["The gradients are for atoms at rest. Vzz is the tensor's principal value of largest size, in 10²¹ V/m², and η its asymmetry. C_Q is the size of eQVzz/h, for ⁶³Cu, which has spin 3/2 and Q = −220 mb (Stone, IAEA, INDC(NDS)-0833, 2021). A site's number counts its element's sites in the structure's order. None is given as a value, since a gradient at Cu didn't settle.", "The gradient at Cu didn't settle, since its Vzz of about −0.11 changes by 0.06 on a coarser mesh of k-points.", "Vzz at other sites: Cr +1.60, Ti +1.24, S1 +1.80, S2 −2.43.", "At another element's site that isn't called unsure, a coarser mesh of k-points may change the gradient by up to a quarter, or by 0.04 × 10²¹ V/m² where it is small."]}, "run_times": {"this_property": ["r²SCAN single point with electric field gradients, 2 runs (14 atoms, spin-polarised): 21 s (7×7×7 k-mesh) and 39 s (9×9×9 k-mesh) on 16 vCPUs (AMD EPYC)."]}}